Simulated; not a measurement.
{"series": "Loss of OiPr from Mo(OiPr)ₙCl₅₋ₙ as a radical, in the gas", "what_changes": "the number of OiPr ligands, n", "about": "These values are gathered from the members' own records, and the series may have further members that aren't given here. A pair of members is compared in the methods that have both. The methods disagree on it if two put it in opposite orders, each by more than any stated margin, and it's otherwise too close to tell if one is within that margin. Signs are counted likewise. A percentage is null where the mean size is within the margin. Agreement between methods doesn't show that they're right.", "quantities": [{"quantity": "the reaction's enthalpy at 298 K, in kJ/mol", "methods_and_checks": ["Single points, in Gaussian bases, on PBE0-D3(BJ) structures, with shared vibrational and spin–orbit terms. CCSD(T) is in a triple-zeta basis, with MP2's correction to quadruple zeta. A member may never have been made. The check that follows covers only the members that are marked as within it. On 30 measured transition metals' bond enthalpies (nearly all to F, Cl or methyl, and none of them to Zr or Hf), ωB97M-V is off by a mean of 18 kJ/mol (4.8%), and passes the marks that were set beforehand."], "members": [{"member": "MoCl4(OiPr)", "note": "ωB97M-V's reaction energy is 25 kJ/mol below CCSD(T)'s 261 (both electronic), so the main value is unsure.", "ωB97M-V": 225.8, "PBE0-D3(BJ)": 226.2, "r²SCAN-D4": 240.6, "ωB97M(2)": 256.4, "CCSD(T)": 251.0}, {"member": "MoCl3(OiPr)2", "note": "ωB97M-V's reaction energy is 28 kJ/mol below CCSD(T)'s 295 (both electronic), so the main value is unsure.", "ωB97M-V": 255.8, "PBE0-D3(BJ)": 256.9, "r²SCAN-D4": 273.1, "ωB97M(2)": 287.5, "CCSD(T)": 283.8}, {"member": "MoCl2(OiPr)3", "ωB97M-V": 262.0, "PBE0-D3(BJ)": 264.3, "r²SCAN-D4": 282.0, "ωB97M(2)": 291.4}, {"member": "MoCl(OiPr)4", "ωB97M-V": 270.1, "PBE0-D3(BJ)": 269.3, "r²SCAN-D4": 290.5, "ωB97M(2)": 299.1}, {"member": "Mo(OiPr)5", "note": "The methods disagree on the spin of Mo(OiPr)4: the singlet is lower in ωB97M(2). Every value is for the triplet.", "ωB97M-V": 301.4, "PBE0-D3(BJ)": 299.1, "r²SCAN-D4": 319.2, "ωB97M(2)": 330.4}], "agreement": {"margin": 4.0, "all methods": {"on_each_member's_sign": {"agree": 5, "disagree": 0}, "on_each_pair's_order": {"agree": 9, "disagree": 0, "too_close_to_tell": 1}}, "PBE0-D3(BJ) against ωB97M-V": {"on_each_member's_sign": {"agree": 5, "disagree": 0}, "on_each_pair's_order": {"agree": 10, "disagree": 0}, "mean_difference": 0.14, "mean_absolute_difference_as_percent_of_the_mean_size": 0.5, "mean_absolute_difference_in_changes_between_members_as_percent_of_their_mean_size": 6.7}, "r²SCAN-D4 against ωB97M-V": {"on_each_member's_sign": {"agree": 5, "disagree": 0}, "on_each_pair's_order": {"agree": 10, "disagree": 0}, "mean_difference": 18.1, "mean_absolute_difference_as_percent_of_the_mean_size": 6.9, "mean_absolute_difference_in_changes_between_members_as_percent_of_their_mean_size": 8.4}, "ωB97M(2) against ωB97M-V": {"on_each_member's_sign": {"agree": 5, "disagree": 0}, "on_each_pair's_order": {"agree": 9, "disagree": 0, "too_close_to_tell": 1}, "mean_difference": 29.9, "mean_absolute_difference_as_percent_of_the_mean_size": 11.4, "mean_absolute_difference_in_changes_between_members_as_percent_of_their_mean_size": 4.2}, "CCSD(T) against ωB97M-V": {"on_each_member's_sign": {"agree": 2, "disagree": 0}, "on_each_pair's_order": {"agree": 1, "disagree": 0}, "mean_difference": 26.6, "mean_absolute_difference_as_percent_of_the_mean_size": 11.0, "mean_absolute_difference_in_changes_between_members_as_percent_of_their_mean_size": 9.3}}}, {"quantity": "the length of the bond that breaks, in Å", "methods_and_checks": ["Relaxed in PBE0-D3(BJ), in the DFT code. On 33 measured gas-phase bond lengths, PBE0-D3(BJ) is off by a mean of 0.009 Å (0.5%), and passes the marks that were set beforehand."], "members": [{"member": "MoCl4(OiPr)", "PBE0-D3(BJ)": 1.767}, {"member": "MoCl3(OiPr)2", "PBE0-D3(BJ)": 1.802}, {"member": "MoCl2(OiPr)3", "PBE0-D3(BJ)": 1.843}, {"member": "MoCl(OiPr)4", "PBE0-D3(BJ)": 1.896}, {"member": "Mo(OiPr)5", "PBE0-D3(BJ)": 1.928}]}]}